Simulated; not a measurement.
{"formula": "LiBaScF6", "space_group": "P-31c", "property": "electric field gradients and quadrupole couplings", "method": {"name": "r²SCAN", "program": "dft", "known_error": "In our tests on 74 crystals, 83 quadrupole couplings of various elements lay typically 10% from the measured ones, and within 25% four times in five, though small ones can be far off."}, "notes": ["The gradients are for atoms at rest. Vzz is the tensor's principal value of largest size. A coupling is the size of eQVzz/h, for the isotope's tabulated quadrupole moment Q (Stone, IAEA, INDC(NDS)-0833, 2021).", "The remaining notes are on the crystal's structure and ground state.", "The gap of a halide in r²SCAN is typically 25 to 35% too narrow, by our tests."], "structure": {"cell": {"a": 5.343, "c": 11.206}, "sites": [["Li", "2c", "1/3", "2/3", 0.25], ["Ba", "2b", 0, 0, 0], ["Sc", "2d", "2/3", "1/3", 0.25], ["F", "12i", 0.0032, 0.3801, 0.648]], "relaxed_in": "r²SCAN", "starting_structure": "a calculated one from the Alexandria database"}, "values": {"sites": {"Li": {"Vzz_1e21_V_per_m2": -0.049, "asymmetry": 0.0, "isotope": "7Li", "quadrupole_coupling_size_MHz": 0.047, "highest_NQR_line_MHz": 0.024}, "Ba": {"Vzz_1e21_V_per_m2": -6.83, "asymmetry": 0.0, "isotope": "137Ba", "quadrupole_coupling_size_MHz": 39.0, "highest_NQR_line_MHz": 19.5}, "Sc": {"Vzz_1e21_V_per_m2": 0.23, "asymmetry": 0.0, "Vzz_axis": "along c", "isotope": "45Sc", "quadrupole_coupling_size_MHz": 1.24, "highest_NQR_line_MHz": 0.266}, "F": {"Vzz_1e21_V_per_m2": 1.79, "asymmetry": 0.29}}}, "ground_state": {"method": "r²SCAN", "program": "dft", "energy_above_hull_meV_per_atom": 39, "magnetic_order": "none"}, "run_times": {"this_property": ["r²SCAN single point with electric field gradients (18 atoms, 196 k-points): 21 s on 4 vCPUs (Intel Xeon)."]}}